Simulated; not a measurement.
{"formula": "ZnGa2O4", "space_group": "Fd-3m", "property": "the electronic and static permittivities, Born charges and optical vibrations at Γ", "method": {"name": "the dielectric response, starting from the crystal as relaxed in LDA", "program": "our DFT code", "run_in": "LDA", "as_run": ["Our DFT code calculated the response to a field and the vibrations at Γ by perturbation theory in LDA, for the relaxed crystal."], "by_quantity": ["birefringence: LDA, of the electrons alone, at long wavelengths; in size", "refractive index: LDA, of the electrons alone, at long wavelengths"], "in_general": "Perturbation theory gives the electronic permittivity and, except in most magnets, the Born charges. Where it can't take the ground state's functional, another stands in. Harmonic vibrations give the ions' part. Against measurements, r²SCAN's electronic permittivity was typically 5% off (HSE06's 2%), at worst 31% high or 66% low, and the top frequency 3%. Across 120 crystals, r²SCAN's static permittivity was typically 4% off below 20, and 21% above. Our DFT code gives the electrons' response and force constants. A repeat uses VASP. Our own scripts take slopes where runs give only forces or Berry phases, impose symmetry and sum rules, find the modes, and apply Gonze and Lee's formulas."}, "notes": ["Our DFT code calculated the response to a field and the vibrations at Γ by perturbation theory in LDA, for the relaxed crystal."], "structure": {"origin_choice": 2, "cell": {"a": 8.247}, "sites": [["Zn", "8a", 0.125, 0.125, 0.125], ["Ga", "16d", 0.5, 0.5, 0.5], ["O", "32e", 0.2611, 0.2611, 0.2611]], "relaxed_in": "LDA", "starting_structure": "a calculated one from the Materials Project"}, "values": {"electronic_permittivity": 4.15, "static_permittivity": 10.6, "refractive_index": 2.037, "birefringence": 0, "lowest_optical_vibration_at_Γ_in_cm⁻¹": 130, "highest_vibration_at_Γ_without_the_longitudinal_shift_in_cm⁻¹": 706, "highest_vibration_at_Γ_with_the_longitudinal_shift_in_cm⁻¹": 706}, "notes_on_the_results": {"notes": ["Electronic permittivity ε∞, with the ions held: 4.15. Well below the gap and above the vibrations, the mean gives a refractive index of 2.037.", "Born charges in e, as means over directions: Zn +2.21, Ga +3.07 (principal values +2.79, +2.79 and +3.62), O −2.09 (principal values −2.34, −1.96 and −1.96).", "Static permittivity, with the ions free and the cell held: 10.6. Of the 6.48 that the ions add to the mean, 4.88 comes from the vibration at 396 cm⁻¹ (kinetic energy 69% O and 31% Ga) and 0.93 from that at 333 cm⁻¹ (72% Ga and 20% Zn). The lowest vibration that adds 0.1 or more is at 175 cm⁻¹ (53% Zn and 38% Ga), and adds 0.25. The polar vibrations' mean frequency, weighted by what each adds and taken over inverse squares, is 364 cm⁻¹.", "Optical vibrations at Γ, without the longitudinal shift, in cm⁻¹: 130 (×3), 175* (×3), 184 (×3), 218 (×2), 333* (×3), 336 (×3), 369 (×2), 396* (×3), 403, 422 (×3), 469 (×3), 547 (×2), 563* (×3), 601 (×3), 695, 706. Those marked * are infrared-active. The lowest one's kinetic energy is 93% Ga, and the highest one's 100% O. With the field that a long polar wave brings, the polar vibrations reach 663 cm⁻¹ at most, so the highest frequency is still the 706 of one that isn't polar."]}, "run_times": {"this_calculation": ["Our DFT code, LDA DFPT Γ-point phonons, permittivity and Born charges with their ground state (14 atoms, 5×5×5 k-mesh, 6×6×6 k-mesh for the field's response in a reduced basis): 1.7 min on 4 vCPUs (Intel Xeon)."]}}